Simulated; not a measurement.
{"formula": "Bi1.467Sb0.533Te3", "space_group": "R-3m", "property": "random alloy", "of": {"alloy": "(Bi1-xSbx)2Te3", "x": 0.267}, "method": {"name": "r²SCAN+rVV10 on a special quasirandom cell of 75 atoms, at 0 K and without the entropy of mixing; the gap is HSE06's without spin–orbit coupling, self-consistent on one k-point, plus what a dense mesh adds in the end members, and with degenerate band edges averaged", "program": "The DFT code, and icet 4.0 for the arrangement", "known_error": "In our tests on 56 compounds of Tl, Pb or Bi, HSE06 without spin–orbit coupling missed the measured gap by 0.5 eV on average, and was usually too wide; in 15 alloys, mostly of tetrahedral semiconductors, its bowing was 0.2 eV off on average."}, "notes": ["A point with no name holds a band edge of an end member, and in the alloy may lie on a valley's slope.", "The distances are means over each shared site's 6 nearest atoms.", "The formation energy is relative to rhombohedral Bi, rhombohedral Sb and trigonal Te.", "Our list of phases has no other structure of this formula, so none was compared.", "Coordinates of k are in the reciprocal axes of the conventional cell."], "structure": {"cell": {"a": 4.366, "c": 31.311}, "sites": [[{"Bi": 0.733, "Sb": 0.267}, "6c", 0, 0, 0.398], ["Te", "3a", 0, 0, 0], ["Te", "6c", 0, 0, 0.2141]], "relaxed_in": "r²SCAN+rVV10", "starting_structure": "one between the relaxed Bi2Te3 and Sb2Te3, both begun in the structure of Bi2Te3, which is a measured one from the Crystallography Open Database"}, "values": {"band_gap_eV": 0.71, "band_gap_with_spin_orbit_eV": null, "gap_type": "direct", "valence_top_at": "Γ", "conduction_bottom_at": "Γ", "gaps_to_the_conduction_edge_at_other_points_eV": {"near k = (0, 0.07, 1.04)": 0.92, "zone-boundary point k = (0.5, 0, 0.5)": 1.01, "near k = (0.07, 0.07, 0)": 1.03, "near k = (0.23, 0, 0.8)": 1.11}, "bowing_at_this_x_eV": 0.17, "end_members_gaps_in_this_structure_eV": {"Bi2Te3": 0.86, "Sb2Te3": 0.43}, "mixing_energy_meV_per_atom": 1.1, "interaction_parameter_eV_per_shared_site": 0.014, "formation_energy_eV_per_atom": -0.233, "density_g_per_cm3": 7.27, "volume_Å3_per_atom": 34.46, "volume_above_vegards_law_percent": 0.0, "mean_nearest_neighbour_distances_Å": {"Bi–Te": 3.15, "Sb–Te": 3.1}}, "ground_state": {"method": "r²SCAN+rVV10", "program": "dft", "energy_above_hull_meV_per_atom": 1}, "notes_on_the_results": {"notes": ["The gap with spin–orbit coupling has no value, since the coupling may have inverted r²SCAN+rVV10's bands, whose gap is 0.55 eV without it. Taken as it stands, the coupling's change of −0.25 eV would give 0.46 eV.", "The structure is the supercell's average, in Bi2Te3's symmetry, and the atoms lie up to 0.11 Å from its sites. A learned potential took the relaxation's first steps, and DFT finished it."]}, "run_times": {"this_property": ["r²SCAN+rVV10 single point, 8 runs (5 atoms): from 10 s (100 k-points) to 22 s (64 k-points, spin-polarised) on 4 vCPUs, summing to 2.1 min.", "r²SCAN+rVV10 relaxation, 5 runs (5 atoms): from 28 s (64 k-points, 5 steps) to 67 s (121 k-points, 10 steps) on 4 vCPUs, summing to 4.2 min.", "r²SCAN+rVV10 relaxation, 3 runs: from 31 s (5 atoms, 338 k-points, 8 steps) to 66 min (75 atoms, 2×2×2 k-mesh, 10 steps) on 16 vCPUs (Intel Xeon), summing to 67 min.", "r²SCAN+rVV10 single point with band energies, 7 runs (5 atoms): from 8 s (144 k-points, bands at 23 k-points) to 20 s (144 k-points, bands at 94 k-points) on 4 vCPUs, summing to 88 s.", "r²SCAN+rVV10 single point with band energies (75 atoms, 1 k-point, bands at 13 k-points): 15 min on 16 vCPUs (Intel Xeon).", "r²SCAN+rVV10+SOC single point with band energies, 3 runs (5 atoms): from 28 s (100 k-points, bands at 6 k-points) to 61 s (15 k-points, bands at 7 k-points) on 4 vCPUs (Intel Xeon), summing to 2.5 min.", "r²SCAN+rVV10+SOC single point with band energies (5 atoms, 100 k-points, with a search for the band edges): 66 s on 16 vCPUs (Intel Xeon).", "r²SCAN+rVV10+SOC single point with band energies (75 atoms, 1 k-point, bands at 1 k-point): 31 min on 32 vCPUs (AMD EPYC).", "The learned potential PET-MAD, first guess at the structure, which DFT may not use (5 atoms): 10 s on 4 vCPUs (Intel Xeon).", "The learned potential PET-MAD, relaxations of the shaken end members, with the choice of their supercell (75 atoms): 55 s on 4 vCPUs (AMD EPYC).", "HSE06 single point with band energies, 4 runs (5 atoms, bands at 7 k-points): from 48 s (100 k-points) to 99 s (15 k-points) on 16 vCPUs, summing to 5.2 min.", "icet and the learned potential PET-MAD, search for a special quasirandom structure, and its relaxation to start DFT from (75 atoms): 37 s on 4 vCPUs (Intel Xeon).", "HSE06 single point with unfolded bands (75 atoms, 1 k-point, bands at 5 k-points): 22 min on 32 vCPUs (AMD EPYC).", "Together these used 53 vCPU-hours.", "Of these, the runs added for a random alloy's supercell used 53 vCPU-hours.", "Its runs, timed or not, include those on its pure end members."]}}